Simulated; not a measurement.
{"formula": "EuCm(PO4)2", "space_group": "I-4m2", "property": "band gap", "method": {"name": "HSE06, without phonons or spin–orbit coupling", "program": "dft", "known_error": "We have no test on such magnets, and in our tests on four magnetic dioxides of actinides HSE06 missed the measured gap by 0.3 eV on average."}, "notes": ["The least direct gap is taken within one spin.", "Whether the gap is direct is judged in the zone of the magnetic cell, which is twice as large as the crystal's primitive cell and folds its bands.", "HSE06 with spin–orbit coupling isn't set up here for magnets.", "Spin–orbit coupling, which is left out, splits a partly filled f shell, and may change this gap markedly.", "The remaining notes are on the crystal's structure and ground state.", "Nearly all the compounds of Cm from which the hull is built are copies of like elements' compounds, so a missing competing phase is likelier than usual.", "r²SCAN puts Eu's filled 4f levels too high, which narrows the gap of a compound of divalent Eu or closes it, and its volume can be 5% too small. It also binds trivalent Eu too weakly, by about 0.6 eV for each Eu atom beyond its usual error, in our test against measurement.", "The ground state's two gaps alone don't show whether spin–orbit coupling has inverted the bands.", "r²SCAN can choose the wrong magnetic order, or give one to a crystal that really has none."], "caution": "The crystal's structure or ground state is in some doubt; see the notes after the results.", "structure": {"cell": {"a": 7.058, "c": 6.169}, "sites": [["Eu", "2a", 0, 0, 0], ["Cm", "2c", 0, 0.5, 0.25], ["P", "2b", 0, 0, 0.5], ["P", "2d", 0, 0.5, 0.75], ["O", "8i", 0.1714, 0, 0.6551], ["O", "8i", 0.3275, 0, 0.0962]], "relaxed_in": "r²SCAN", "starting_structure": "a guess, made by putting other elements into another crystal's structure, with its cell estimated from like compounds, by learned potentials and a fit to DFT's volumes"}, "values": {"band_gap_eV": 2.65, "gap_type": "between opposite spins", "least_direct_gap_eV": 2.89, "band_gap_with_spin_orbit_eV": null}, "ground_state": {"method": "r²SCAN", "program": "dft", "energy_above_hull_meV_per_atom": 7, "band_gap_eV": 0.1, "band_gap_with_spin_orbit_eV": 0.05, "magnetic_order": "ferrimagnetic"}, "notes_on_the_results": {"notes": ["The valence top is in the majority spin, and the conduction bottom in the other.", "The remaining notes are on the crystal's structure and ground state.", "Its Eu has a moment of about 6 μB, which marks it as trivalent, or nearly so. The real trivalent ion has no moment in its ground state, since its orbital moment, which is left out here, cancels its spin. r²SCAN also puts its one empty majority-spin 4f level at or just above the Fermi level, which closes any real gap or makes it far too narrow.", "A distortion to a lower symmetry shifts atoms by up to 0.02 Å, which is averaged out in the structure that is given."]}, "run_times": {"this_property": ["HSE06 single point with band energies (24 atoms, 30 k-points, bands at 8 k-points, spin-polarised): 14 min on 16 vCPUs (Intel Xeon)."]}}